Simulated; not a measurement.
{"material": "amorphous SiO₂/largely crystalline HfO₂ with an oxide layer of 75% Th and 25% Ge", "family": "dipole layers between amorphous silica and largely crystalline hafnia", "design": {"dopant": "Ge", "codopant": "Th", "share": 75}, "added_cations_1e14_per_cm2": {"Ge": 1.81, "Th": 5.44}, "method": "Learned potentials made this structure. NEP89 quenched the two films, and PET-MAD relaxed them, and then, with every mass set to 25 u, melted the middle of the stack at 5000 K, held it at 3200 K for 4.5 ps, cooled it to 1400 K in 9 ps and then to 100 K, and relaxed it. r²SCAN in our DFT code at 500 eV (PAW, Γ point, dipole correction) then relaxed it for up to 12 steps, towards 0.12 eV/Å. Atoms tagged 0 stayed where the potentials put them, and those tagged 2 moved as one body. The undoped stacks' and crystalline oxides' values were calculated beforehand in our DFT code, with the same PAW files. A threshold shift is the vacuum step of a blank, which is the same stack with a layer of HfO₂, less this stack's.", "check_against_measurements": {"summary": "This method missed its check against measured shifts twice. At first, against the stack with no layer, only three of La, Al, Y, Mg and Sc had the right sign, where four were asked. The blank was brought in after that, and Ti, Ta, Sr and three lanthanides were tried, the last with Y standing in for them in the melt. Differences between layers were then 0.32 V off (root mean square), where 0.25 was allowed and predicting no change gives 0.44. Against the blank, ten of the 11 shifts were too negative, and two of the three measured as positive weren't reproduced. The most negative shift was about twice the largest reported for it, and for the four new elements with negative measured shifts, differences were no better than predicting none. So the check supports a large change's direction, and not its size. Most measured doses are unknown, and two values are inferred from abstracts. The other elements, and the gap, thickness and energy, are unchecked.", "properties": {"threshold shift": {"bar": "missed, with differences between layers 0.32 V off, where 0.25 was allowed and predicting no change gives 0.44, and two of three measured positive shifts not reproduced", "least_change_taken_as_resolved": "0.75 V"}}}, "limits": "There is no silicon channel, gate metal or fixed charge, and the layer was put at the interface by hand. The potentials have no explicit long-range electrostatics. PET-MAD's energies favour large dipoles more than r²SCAN's do, so it probably exaggerates differences between layers. The slab's free faces can set its gap. The melt's height is fixed by an assumed volume for each oxide, which the added thickness mostly repeats.", "zero_of_the_shifts": "The blank only adds HfO₂ to HfO₂, which should shift nothing, yet its vacuum step lies 0.26 ± 0.05 V from that of the stack with no layer, for an unknown cause. So the zero of these shifts is unsure by about that much, and those from the blank were mostly more negative than the measured ones.", "cells": 126, "threshold_shift_V": {"mean": -0.305, "standard_error": 0.062}, "added_thickness_angstrom": {"mean": 3.095, "standard_error": 0.022}, "slab_gap_r2SCAN_plus_HSE06_opening_eV": {"mean": 5.038, "standard_error": 0.047}, "energy_per_cation_from_crystalline_oxide_eV": {"mean": 0.532, "standard_error": 0.031}, "single_cells_shifts_V": [0.36, -0.62, -0.06, -0.1, -0.22, 0.04, -0.73, -0.8, -0.6, -0.94, -0.94, -0.77, -0.08, -1.07, -0.63, 0.41, -1.8, 0.03, 0.31, -0.19, -2.32, 0.47, -0.02, -0.42, 0.45, -0.01, -0.21, -1.43, -0.67, 1.03, 0.17, -1.09, -1.34, -0.33, 1.49, -0.5, -1.07, -0.3, -0.25, -0.75, -0.02, 0.68, 0.54, -0.13, -0.24, -0.44, -0.12, -0.0, -0.1, 0.13, 0.09, -0.06, 0.13, -0.44, 0.55, -0.26, -0.94, 0.43, -0.25, -0.33, -0.9, 0.15, -0.95, -0.83, 0.69, -0.12, -0.18, 0.83, 0.55, 0.11, 0.45, 1.28, -0.02, -1.21, -1.49, 0.21, -0.98, -0.76, -0.69, -0.96, -1.38, -0.0, -1.47, 1.02, 0.53, 0.13, 0.51, -0.97, -0.04, -0.29, -0.88, 0.52, -0.36, 0.02, -1.49, -0.9, -1.97, -1.77, 0.12, -0.21, -0.41, -1.37, 0.72, -0.37, -0.03, -0.69, -0.5, -0.86, -0.49, -0.51, -1.13, -0.69, 0.3, -0.41, -0.49, -0.44, -0.05, -0.15, -1.75, -0.22, 1.01, 0.47, -0.52, 0.25, 0.22, -0.39], "report": "Means over 126 cells, each ± its standard error. Learned potentials melted, quenched and relaxed them, and r²SCAN relaxed their middles further.\nLeft out: 1 because an atom of the melt reached an outer face; 1 because the gap was under 0.2 eV.\nThreshold shift from the blank: −0.31 ± 0.06 V. Single cells scatter by 0.69 V, with quartiles of −0.76, −0.24 and +0.12 V.\nThat is a dipole of −0.11 ± 0.02 D for each added cation, counted positive where the hafnia's side is positive.\nFrom the stack with no layer, the shift would be −0.04 ± 0.06 V. The check against measurements didn't settle which zero is better.\nFormal ionic charges on the same atoms, with no electronic screening, would give −0.61 ± 0.38 V from the blank.\nIn 4 of the cells, HSE06 at fixed atoms moves the shift by +0.01 ± 0.01 V. That isn't included.\nNo measured shift was compared for Ge.\nNo measured shift was compared for Th.\nGe: effective coordination number 4.1, with Ge–O bonds of 1.77 Å. Of its oxygens, 29% also bind Si and 46% Hf. Its depths have a standard deviation of 2.1 Å.\nTh: effective coordination number 5.6, with Th–O bonds of 2.33 Å. Of its oxygens, 38% also bind Si and 54% Hf. Its depths have a standard deviation of 1.9 Å.\nAgainst the stack with no layer, Si–O–Si bridges change by −2.7 ± 0.2 a cell, and oxygens on just one Si by +5.5 ± 0.4. Against the blank, whose HfO₂ itself opens about two bridges, they change by −0.6 ± 0.2 and +1.4 ± 0.4.\nThickness added to the stack with no layer: +3.10 ± 0.02 Å. The melt was held 3.09 Å taller, by an assumed 42.5 Å³ for each added cation with its oxygen, so this thickness mostly repeats an input.\nGap of the whole slab: 5.04 ± 0.05 eV, against 5.09 in the blank. It is r²SCAN's mean of 3.99 eV, plus the 1.05 eV that HSE06 adds in 4 of the cells.\nIn r²SCAN the highest filled state lies 94% on O, with 32% in the two unmelted outer layers. In r²SCAN the lowest empty state lies 46% on O, 37% on Hf, 11% on Th, with 44% in the two unmelted outer layers. A state's shares are as our DFT code divides it among the atoms, and another division would give other shares.\nEnergy to take in a cation from GeO₂ (space group 136, relaxed in r²SCAN in VASP) and ThO₂ (space group 225, relaxed in r²SCAN in VASP): +0.53 ± 0.03 eV. It includes what the fast quench leaves in the glass.\nr²SCAN's root mean square force on the melted atoms was 0.21 eV/Å before it relaxed them. The largest force left in a cell has a median of 0.10 eV/Å, and is at most 1.92.", "run_times": ["melt and quench of 2 cells with the learned potential PET-MAD, 64 runs (168 atoms): 3,576 to 6,918 s each on 4 vCPUs (AMD EPYC, Intel Xeon).", "r²SCAN relaxation in our DFT code, 127 runs (168 atoms): 183 to 1,219 s each on 16 vCPUs (AMD EPYC, Intel Xeon).", "HSE06 single point in our DFT code, 4 runs (168 atoms): 518 to 1,259 s each on 16 vCPUs (AMD EPYC, Intel Xeon)."]}